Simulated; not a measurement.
{"formula": "YNi4As2", "space_group": "P4_2/mnm", "property": "plasma frequency and Fermi velocity", "method": {"name": "r²SCAN", "program": "The DFT code and BoltzTraP2 26.3.1", "known_error": "In our tests on 28 metals, its plasma frequencies missed the measured ones by 13% in the median and were mostly too high, most of all in the magnets Fe and FeSn, at 1.7 and 2.6 times the measured."}, "notes": ["BoltzTraP2 interpolated the bands from 690 irreducible k-points. The sums over the Fermi surface are at 300 K, without spin–orbit coupling. The plasma frequency is Drude's, unscreened. All electrons are taken to have one mean free path λ, which isn't calculated. Correlations that make electrons heavier are left out."], "values": {"plasma_frequency_eV": 2.83, "rms_fermi_velocity_1e5_m_per_s": 2.48, "resistivity_times_mean_free_path_1e-16_ohm_m2": 17.2, "lowest_plasma_frequency_eV": 2.42, "highest_plasma_frequency_eV": 3.51, "resistivity_times_mean_free_path_along_best_axis_1e-16_ohm_m2": 12.0, "resistivity_times_mean_free_path_along_worst_axis_1e-16_ohm_m2": 22.1}, "structure": {"cell": {"a": 7.217, "c": 3.729}, "sites": [["Y", "2a", 0, 0, 0], ["Ni", "8i", 0.1539, 0.5872, 0], ["As", "4f", 0.2812, 0.2812, 0]], "relaxed_in": "r²SCAN", "starting_structure": "a calculated one from the Materials Project"}, "ground_state": {"method": "r²SCAN", "program": "dft", "energy_above_hull_meV_per_atom": 9, "magnetic_order": "none"}, "notes_on_the_results": {"notes": ["The plasma frequency is 2.42 eV in the ab plane and 3.51 along c, with a root mean square of 2.83. On their own k-mesh, these sums have 0.69 states per eV and atom at the Fermi level.", "The resistivity times λ is 22.1 × 10⁻¹⁶ Ω m² in the ab plane and 12.0 along c, with a harmonic mean of 17.2."]}, "run_times": {"this_property": ["r²SCAN single point with band energies (14 atoms, 224 k-points, bands at 54 k-points): 20 s on 4 vCPUs (AMD EPYC).", "r²SCAN single point with band energies, 6 runs (14 atoms, 224 k-points): from 11 s (bands at 120 k-points) to 33 s (bands at 690 k-points) on 16 vCPUs, summing to 2.2 min.", "BoltzTraP2, band interpolation and Boltzmann transport, 4 runs (14 atoms, 8 bands): from 4 s (120 irreducible k-points) to 6 s (690 irreducible k-points) on 4 vCPUs (AMD EPYC), summing to 19 s.", "Together these used 39 vCPU-minutes."]}}